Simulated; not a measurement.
{"formula": "SrCaAl2Si2N6", "space_group": "P1", "property": "band gap", "method": {"name": "HSE06, without phonons or spin–orbit coupling, but for the values that name the coupling", "program": "dft"}, "values": {"band_gap_eV": 4.63, "gap_type": "direct", "valence_top_at": "Γ", "conduction_bottom_at": "Γ", "least_direct_gap_eV": 4.63, "band_gap_with_spin_orbit_eV": 4.63}, "structure": {"cell": {"a": 5.109, "b": 5.681, "c": 5.717, "alpha": 119.87, "beta": 90.1, "gamma": 90.16}, "sites": [["Sr", "1a", 0, 0, 0], ["Ca", "1a", 0.4976, 0.6258, 0.6131], ["Al", "1a", 0.0228, 0.3047, 0.6474], ["Al", "1a", 0.525, 0.3474, 0.9887], ["Si", "1a", 0.0177, 0.6563, 0.2974], ["Si", "1a", 0.5205, 0.994, 0.3427], ["N", "1a", 0.3559, 0.683, 0.2365], ["N", "1a", 0.3806, 0.23, 0.6487], ["N", "1a", 0.4995, 0.084, 0.0949], ["N", "1a", 0.8534, 0.9676, 0.419], ["N", "1a", 0.8781, 0.4379, 0.9872], ["N", "1a", 0.991, 0.5526, 0.5306]], "relaxed_in": "r²SCAN", "starting_structure": "a calculated one from the Materials Project"}, "ground_state": {"method": "r²SCAN", "program": "dft", "energy_above_hull_meV_per_atom": 12, "band_gap_eV": 3.77, "magnetic_order": "none"}, "notes_on_the_results": {"notes": ["Spin–orbit coupling doesn't change the gap in r²SCAN on this structure, and so is taken not to change HSE06's."], "on_the_method": {"known_error": "In our tests on crystals other than halides to which it gave 4 to 6 eV, HSE06 missed 14 measured band gaps by 0.4 eV on average, nearly always too narrow, and 28 edges of absorption by as much, either way."}}, "run_times": {"this_property": ["HSE06 single point with band energies (12 atoms, 48 k-points, bands at 2 k-points): 15 s on 16 vCPUs (AMD EPYC).", "r²SCAN+SOC single point with band energies (12 atoms, 64 k-points, with a search for the band edges over many further k-points): 27 s on 16 vCPUs (AMD EPYC).", "Together these used 11 vCPU-minutes.", "Of these, the runs added for a study of the band edges with spin–orbit coupling (methods run: r²SCAN+SOC) used 7.2 vCPU-minutes.", "A calculation may also rest on runs that weren't added for it."]}}